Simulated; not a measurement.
{"formula": "In5Ga7", "space_group": "P1", "property": "plasma frequency and Fermi velocity", "method": {"name": "r²SCAN", "program": "The DFT code and BoltzTraP2 26.3.1", "known_error": "In our tests on 28 metals, its plasma frequencies missed the measured ones by 13% in the median and were mostly too high, most of all in the magnets Fe and FeSn, at 1.7 and 2.6 times the measured."}, "notes": ["BoltzTraP2 interpolated the bands from 10652 irreducible k-points. The sums over the Fermi surface are at 300 K, without spin–orbit coupling. The plasma frequency is Drude's, unscreened. All electrons are taken to have one mean free path λ, which isn't calculated. Correlations that make electrons heavier are left out."], "caution": "The crystal's structure or ground state is in some doubt; see the notes after the results.", "values": {"plasma_frequency_eV": 5.85, "rms_fermi_velocity_1e5_m_per_s": 9.19, "resistivity_times_mean_free_path_1e-16_ohm_m2": 14.1, "lowest_plasma_frequency_eV": 5.37, "highest_plasma_frequency_eV": 6.35, "resistivity_times_mean_free_path_along_best_axis_1e-16_ohm_m2": 12.5, "resistivity_times_mean_free_path_along_worst_axis_1e-16_ohm_m2": 15.7}, "structure": {"cell": {"a": 4.255, "b": 8.684, "c": 8.59, "alpha": 118.66, "beta": 101.36, "gamma": 96.02}, "sites": [["In", "1a", 0, 0, 0], ["In", "1a", 0.23, 0.8426, 0.2605], ["In", "1a", 0.4334, 0.3821, 1.0886], ["In", "1a", 0.7216, 1.2017, 0.3331], ["In", "1a", 0.7622, 0.7991, 0.5353], ["Ga", "1a", -0.0126, 0.4515, 0.8083], ["Ga", "1a", 0.1383, 0.1308, 0.6019], ["Ga", "1a", 0.3382, 0.7767, 0.7596], ["Ga", "1a", 0.4114, 0.4285, 0.5971], ["Ga", "1a", 0.6069, 0.6627, 0.9819], ["Ga", "1a", 0.7013, 0.1553, 0.8004], ["Ga", "1a", 1.1242, 0.5388, 0.3761]], "relaxed_in": "r²SCAN", "starting_structure": "a calculated one from the Alexandria database"}, "ground_state": {"method": "r²SCAN", "program": "dft", "energy_above_hull_meV_per_atom": 64, "magnetic_order": "none"}, "notes_on_the_results": {"notes": ["The plasma frequency is 6.35 eV at 2° from a, 5.78 normal to the ac plane and 5.37 at 13° from c, with a root mean square of 5.85. On their own k-mesh, these sums have 0.34 states per eV and atom at the Fermi level.", "The resistivity times λ is 12.5 × 10⁻¹⁶ Ω m² at 4° from a, 14.5 at 11° from the normal to the ac plane and 15.7 at 17° from c, with a harmonic mean of 14.1.", "The remaining notes are on the crystal's structure and ground state.", "The crystal's relaxation moved far from the starting structure.", "Started from a learned potential's guess instead, DFT relaxes the crystal into another form, with space group P1 and 22.47 Å³ per atom, which is 8 meV per atom lower.", "Another structure of this formula, one from Alexandria in space group P1 too but with its atoms arranged differently, lies 11 meV per atom below the crystal."]}, "run_times": {"this_property": ["r²SCAN single point with band energies, 15 runs (12 atoms, 200 k-points): from 27 s (bands at 151 k-points) to 2.3 min (bands at 1,800 k-points) on 16 vCPUs (AMD EPYC), summing to 21 min.", "BoltzTraP2, band interpolation and Boltzmann transport, 3 runs (12 atoms): from 13 s (7 bands, 151 irreducible k-points) to 23 s (9 bands, 442 irreducible k-points) on 4 vCPUs (AMD EPYC), summing to 58 s.", "BoltzTraP2, band interpolation and Boltzmann transport, 2 runs (12 atoms, 9 bands): 37 s (3,601 irreducible k-points) and 5.4 min (10,652 irreducible k-points) on 32 vCPUs.", "Together these used 8.8 vCPU-hours."]}}